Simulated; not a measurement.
{"formula": "Eu5Pt4", "space_group": "Pnma", "property": "Mössbauer parameters", "of": {"nucleus": "151Eu"}, "method": {"name": "r²SCAN", "program": "dft", "known_error": "In our tests its isomer shifts missed 26 measured ones by 1.3 mm/s on average, of a range of 14."}, "notes": ["The parameters are for atoms at rest. Velocities are for the γ ray of 21.54 keV. The coupling is eQVzz, for the ground level's tabulated quadrupole moment Q of +903 mb (Stone, IAEA, INDC(NDS)-0833, 2021). A site's number counts its element's sites in the structure's order.", "The isomer shift is against EuF₃, from the density at the nucleus by a straight line that is fitted to the measured shifts of 26 sites. It spreads the shifts of Eu(II) about half as widely again as they are measured. For Eu(III) it has held only in oxides and a fluoride. Beside Cl and Br, r²SCAN left that ion partly divalent, and its shift 4 mm/s too low. We haven't compared this nucleus's calculated couplings with measured ones.", "Spin–orbit coupling is left out, which can move the gradients at and beside Eu and Pt. In our tests it moved some heavy elements' by next to nothing, and Bi's in Bi₂Se₃ by over half.", "The gradients are those of the magnetic state, whose order, uneven filling of the orbitals or slight distortion can give a site a gradient or an asymmetry that the structure's symmetry forbids.", "In a metal, Eu that is really trivalent or of intermediate valence can come out too nearly divalent, with a shift that is several mm/s too low.", "The remaining notes are on the crystal's structure and ground state.", "r²SCAN puts Eu's filled 4f levels too high, which narrows the gap of a compound of divalent Eu or closes it, and its volume can be 5% too small.", "r²SCAN can choose the wrong magnetic order in a metal."], "caution": "The crystal's structure or ground state is in some doubt; see the notes after the results.", "structure": {"cell": {"a": 7.68, "b": 15.058, "c": 7.881}, "sites": [["Eu", "4c", 0.1703, 0.25, 0.0103], ["Eu", "8d", -0.0091, 0.0965, 0.3203], ["Eu", "8d", 0.1665, 0.6213, 0.1707], ["Pt", "4c", 0.0394, 0.25, 0.612], ["Pt", "4c", 0.2904, 0.25, 0.3657], ["Pt", "8d", 0.1676, 0.0414, 0.9693]], "relaxed_in": "r²SCAN", "starting_structure": "a calculated one from the Materials Project"}, "values": {"sites": {"Eu1": {"isomer_shift_mm_per_s": -4.8, "quadrupole_coupling_mm_per_s": -3.18, "Vzz_1e21_V_per_m2": -2.53, "asymmetry": 0.08, "Vzz_axis": "towards a neighbouring Pt"}, "Eu2": {"isomer_shift_mm_per_s": -6.1, "quadrupole_coupling_mm_per_s": 4.32, "Vzz_1e21_V_per_m2": 3.44, "asymmetry": 0.71, "Vzz_axis": "towards a neighbouring Pt"}, "Eu3": {"isomer_shift_mm_per_s": -3.5, "quadrupole_coupling_mm_per_s": 5.61, "Vzz_1e21_V_per_m2": 4.47, "asymmetry": 0.35, "Vzz_axis": "at 68° to its shortest bond (to Pt)"}}, "mean_isomer_shift_mm_per_s": -4.8}, "ground_state": {"method": "r²SCAN", "program": "dft", "energy_above_hull_meV_per_atom": 0, "magnetic_order": "ferromagnetic"}, "notes_on_the_results": {"notes": ["No hyperfine field is given, since in our tests at Eu and Gd its contact part was 3 to 8 times the whole measured field.", "The remaining notes are on the crystal's structure and ground state.", "Spin–orbit coupling takes the ground state's density of states at the Fermi level from 1.00 to 2.01 per eV per atom. So large a change may come from a sharp peak, and is then unreliable."]}, "run_times": {"this_property": ["r²SCAN single point with electric field gradients, 2 runs (36 atoms, spin-polarised): 8.9 min (144 k-points) and 9.7 min (64 k-points) on 16 vCPUs."]}}